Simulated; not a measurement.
{"formula": "GeSi3O8", "space_group": "P3_221", "property": "a calculation that gave no result", "of": {"calculation": "a search for hops in a learned potential", "settings": {"ion": "O", "by": "interstitial"}}, "method": {"name": "a search for hops in a learned potential, for the crystal as relaxed in r²SCAN", "program": "UPET 0.3.1, and the DFT code"}, "notes": ["The remaining notes are on the crystal's structure and ground state.", "The gap in r²SCAN is typically 20 to 30% too narrow, by our tests."], "caution": "Some of these results are doubtful; see the notes after them.", "structure": {"cell": {"a": 9.877, "c": 5.465}, "sites": [["Ge", "3a", 0.2359, 0, "2/3"], ["Si", "3a", 0.7296, 0, "2/3"], ["Si", "6c", 0.232, 0.5026, 0.6811], ["O", "6c", 0.0582, 0.8527, 0.5585], ["O", "6c", 0.0658, 0.3701, 0.5717], ["O", "6c", 0.1408, 0.7072, 0.2306], ["O", "6c", 0.2095, 0.6407, 0.7957]], "relaxed_in": "r²SCAN", "starting_structure": "an ordered model of a disordered alloy, made by putting other elements into a structure from the Materials Project or the Crystallography Open Database and relaxing it with the learned potential PET-OMat"}, "ground_state": {"method": "r²SCAN", "program": "dft", "energy_above_hull_meV_per_atom": 22, "magnetic_order": "none"}, "notes_on_the_results": {"notes": ["No barrier is given for interstitial O, since the search in the learned potential failed to reach the saddle of a hop that may decide the barrier, and a second search, in PET-OMat, gave no sound path either. So DFT had no sound path to calculate. The search ran in the learned potential PET-MAD, in a supercell of 72 atoms that repeats every 9.9 Å, with the crystal's lattice held. The interstitial and its saddles were then relaxed again in a cell of 216 atoms (14.7 Å), whose energies are given. The potential has no notion of charge. The interstitial can rest in several forms. Form A is at (0.01, 0.38, 0.47), with 1 Ge at 1.77 Å and 1 O at 1.48 Å. Form B, which is 0.03 eV higher, is at (0.13, 0.14, 0.10), with 1 Si at 1.65 Å and 1 O at 1.48 Å. Form C, which is 0.12 eV higher, is at (0.13, 0.64, 0.12), with 1 Si at 1.65 Å and 1 O at 1.47 Å. Form D, which is 0.14 eV higher, is at (0.63, 0.14, 0.09), with 1 Si at 1.65 Å and 1 O at 1.47 Å. Form E, which is 0.22 eV higher, is at (0.27, 0.04, 0.39), with 1 Ge at 1.78 Å and 1 O at 1.46 Å. Form F, which is 0.26 eV higher, is a pair of O atoms 1.49 Å apart that share one O1 site. Form G, which is 0.28 eV higher, is a pair of O atoms 1.47 Å apart that share one O3 site. Form H, which is 0.36 eV higher, is a pair of O atoms 1.46 Å apart that share one O4 site. Energies are counted from the interstitial's lowest form. The interstitial's lowest hops are one from form G to form G, in which 3 atoms move together, by 1.54, 0.77 and 0.77 Å, with its saddle at 0.60 eV (1.60 in the smaller cell); one from form A to form E, in which 2 atoms move together, by 0.87 and 0.85 Å, at 0.77 eV in the smaller cell; one from form B to form F, in which 2 atoms move together, by 1.02 and 0.78 Å, at 0.84 eV; one from form C to form G, in which 2 atoms move together, by 0.99 and 0.77 Å, at 1.03 eV; one from form D to form H, in which 2 atoms move together, by 1.02 and 0.83 Å, at 1.06 eV in the smaller cell. A saddle that is given only for the smaller cell couldn't be followed into the larger. Of 80 candidate hops, 19 were followed to a saddle. As the potential relaxes them, without DFT, the hops that it followed to a saddle cross the crystal along c at 1.80 eV, which is at best an upper limit. That figure doesn't count as a value. Halfway along, and roughly relaxed by the potential in the smaller cell, one hop whose saddle wasn't reached lies at 0.39 eV. The search broke down there, so that is no result. Its band had its highest image at 2.18 eV when given up, which is no result either. The search was then repeated with PET-OMat as the potential. As the potential relaxes them, without DFT, the hops that it followed to a saddle cross the crystal along c at 0.54 eV, which fails a check and may be far off. That figure doesn't count as a value. Halfway along, and roughly relaxed by the potential in the smaller cell, one hop whose saddle wasn't reached lies at 0.35 eV. The search broke down there, so that is no result. Its band had its highest image at 13.41 eV when given up, which is no result either. Every barrier, place, length and energy here, but the perfect crystal's, comes from structures that the learned potential relaxed and DFT didn't. Fixed settings of the search for hops, unless a run says otherwise: BFGS relaxes the defect's forms to 0.015 eV/Å or for 150 steps, whichever comes first. A band starts with 5 to 9 images between its ends, and has springs of 1 eV/Å² and the improved tangent. FIRE moves it to 0.3 eV/Å or for 25 steps, and then, with its top image climbing and looser limits for the others, to 0.04 eV/Å or for 80 steps. A band that passes a resting place is split there. A top image that hasn't settled is then moved on its own, by BFGS. A hop is given up if its ends relax to other places, if over 0.12 eV/Å is left on its top image, or if an atom jumps over 2.2 Å between images. In a larger cell BFGS relaxes each form and saddle to 0.01 eV/Å or for 110 steps, with a saddle kept from moving along its band. Any band still running 120 minutes into the search is stopped, and so is any relaxation at 180 minutes. Within one search, any second potential only recalculates the energies, with no atom moved, and its figures aren't given here.", "In hindsight, the atoms don't move in step in the hop whose moves are 1.54, 0.77 and 0.77 Å, though they're said to move together. At the top of its path, at least one of them has under a third of the fastest one's pace, for the length of its move."]}, "run_times": {"this_calculation": ["The learned potential PET-MAD, relaxations and nudged elastic bands for an interstitial's hops (73 atoms, at least 19 paths, minima and saddles relaxed again with 217 atoms): 2.1 h on 16 vCPUs (AMD EPYC).", "The learned potential PET-OMat, relaxations and nudged elastic bands for an interstitial's hops (73 atoms, at least 34 paths, minima and saddles relaxed again with 217 atoms): 2.0 h on 16 vCPUs (AMD EPYC).", "Together these used 67 vCPU-hours."]}}